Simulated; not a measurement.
{"conductor": "MoSi2 (C11b)", "space_group": "I4/mmm (139)", "shape": "a free-standing wire along [001]", "atoms_in_the_bare_cut's_repeat": "Mo9Si18", "nominal_diameter_nm_at_r²SCAN's_lattice": 0.77, "series": ["The wires of MoSi2 (C11b) along [001]", "Conductors' bare wires of about 0.8 nm in diameter"], "about": "The ballistic conductance counts the channels that are open along the current, with the atoms at rest. It's the most that this perfect periodic structure could pass, with ideal contacts, and isn't a resistivity: a real line conducts far less once it's longer than a mean free path, and roughness can scatter its surface's states most.", "method": "Plane-wave PAW DFT in VASP, in r²SCAN, PBEsol, RPBE and PBEsol+SOC, at 450 eV, with the datasets Si and Mo_pv, about 11 Å of vacuum and no dipole correction. The structure is r²SCAN's, and in PBEsol and RPBE it's scaled evenly to that method's own bulk volume, without being relaxed again. PBEsol+SOC adds spin–orbit coupling to PBEsol's converged potential, without further self-consistency. The self-consistent run, which gives the work function, has a Gaussian smearing of 0.06 eV, and k-points that span 60 Å or more. In its fixed potential we took the bands and their slopes at 33 k-points in r²SCAN, on a mesh that is 3 times as fine near the Fermi level. Our own script then continued each level linearly across its cell of that mesh, found the chemical potential at 300 K, and averaged the number of open channels over the electrons' energies. The bulk's values are calculated likewise, along the same direction. The nominal diameter and cross-section are those of a cylinder that holds the conductor's atoms at the bulk's mean volume for an atom. The excess energy is at 0 K, over as much of the bulk crystal as its atoms make. 1 fΩ m² is 10⁻¹⁵ Ω m², and one quantum is 77.5 µS.", "structure_found_by": "Of the round cuts of about this diameter through the crystal, we took the one that breaks the fewest bonds for its girth and keeps near the formula, by a count of bonds and not by DFT. It keeps r²SCAN's bulk lattice along its axis, in the shortest repeat. PBEsol relaxed all its atoms, both as cut and from a shaken start with no symmetry. The shaken one ended no lower, to within 8 meV, so r²SCAN then relaxed the other. Longer repeats and other packings weren't searched, so it needn't be the lowest form, and a real wire might reconstruct or break up. r²SCAN's relaxation has 0.1 eV of smearing, and k-points that span 40 Å or more. With those it also tried a start with parallel moments and one with mixed signs. No moment of 0.1 μB stayed that lowers the cell by 3 meV, so the final runs start with no spin. r²SCAN was also searched again with its final run's settings, from parallel and mixed moments, and the lowest settled state is taken if it's over 3 meV lower, in that method alone and with no further relaxation.", "tests": "Our sums gave free electrons' exact conductance within 1% in one, two and three dimensions, but they can miscount at a node or a small gap, usually upwards, unless the mesh there is very fine. Several metals' bulk conductances are within about 1% of those that a second code, our DFT code, gave by another method, and CoSi's and CuAl2's within 3%. A finer mesh moved most tested bulks' by at most about 1%. In six wires, of Cu, Ru, Mo, NiAl, CoSi and NbAs, a cutoff of 600 eV, 5 Å more vacuum or denser k-points in the self-consistent run moved r²SCAN's conductance by at most 1.3%, its excess energy by 0.2% and its work function by 0.09 eV (2%). Two other settings matter more. ", "lab_check": "The conductance hasn't been checked against measurements. The work functions missed our check, on 24 clean faces of ten elements, in films of 1.5 nm or more, against Derry, Kern and Worth's recommended values (as arXiv:1902.07811 quotes them). On average r²SCAN's were 0.28 eV (5.9%) off, PBEsol's 0.20 eV (4.2%) and RPBE's 0.41 eV (8.7%), mostly too low, where our mark was 5%. Their changes between faces were 38 to 43% off, against a mark of 35%, though about 89% had the right sign.", "results": {"r²SCAN": {"ballistic_conductance_along": {"[001]": {"in_quanta_of_2e2_over_h": 5.95, "per_area_of_the_cross_section_per_fOhm_m2": 0.998, "the_bulk's_per_fOhm_m2": 0.12, "over_the_bulk's": 8.33, "quanta_with_the_chemical_potential_shifted_by_eV": {"-0.2": 6.79, "-0.1": 6.85, "+0.1": 4.44, "+0.2": 4.98}, "conductivity_over_the_bulk's_if_all_states_had_one_lifetime": 6.33}}, "density_of_states_at_the_chemical_potential_per_eV_and_atom_of_the_conductor": 0.419, "the_bulk's_density_of_states": 0.0679, "work_function_eV": 4.45, "excess_energy_eV_per_atom": 1.007, "excess_energy_per_nominal_surface_J_m2": 2.31}, "PBEsol": {"lengths_scaled_by": 0.9975, "ballistic_conductance_along": {"[001]": {"in_quanta_of_2e2_over_h": 6.06, "per_area_of_the_cross_section_per_fOhm_m2": 1.02, "the_bulk's_per_fOhm_m2": 0.141, "over_the_bulk's": 7.27, "quanta_with_the_chemical_potential_shifted_by_eV": {"-0.2": 6.59, "-0.1": 7.21, "+0.1": 4.87, "+0.2": 4.61}, "conductivity_over_the_bulk's_if_all_states_had_one_lifetime": 5.38}}, "density_of_states_at_the_chemical_potential_per_eV_and_atom_of_the_conductor": 0.505, "the_bulk's_density_of_states": 0.0801, "work_function_eV": 4.46, "excess_energy_eV_per_atom": 1.08, "excess_energy_per_nominal_surface_J_m2": 2.49}, "RPBE": {"lengths_scaled_by": 1.0085, "ballistic_conductance_along": {"[001]": {"in_quanta_of_2e2_over_h": 5.91, "per_area_of_the_cross_section_per_fOhm_m2": 0.975, "the_bulk's_per_fOhm_m2": 0.13, "over_the_bulk's": 7.47, "quanta_with_the_chemical_potential_shifted_by_eV": {"-0.2": 5.7, "-0.1": 7.3, "+0.1": 3.85, "+0.2": 4.75}, "conductivity_over_the_bulk's_if_all_states_had_one_lifetime": 5.29}}, "density_of_states_at_the_chemical_potential_per_eV_and_atom_of_the_conductor": 0.585, "the_bulk's_density_of_states": 0.0802, "work_function_eV": 4.32, "excess_energy_eV_per_atom": 0.885, "excess_energy_per_nominal_surface_J_m2": 2.0}, "PBEsol+SOC": {"lengths_scaled_by": 0.9975, "ballistic_conductance_along": {"[001]": {"in_quanta_of_2e2_over_h": 6.0, "per_area_of_the_cross_section_per_fOhm_m2": 1.01, "the_bulk's_per_fOhm_m2": 0.14, "over_the_bulk's": 7.21, "quanta_with_the_chemical_potential_shifted_by_eV": {"-0.2": 6.18, "-0.1": 6.63, "+0.1": 4.65, "+0.2": 4.11}, "conductivity_over_the_bulk's_if_all_states_had_one_lifetime": 5.23}}, "density_of_states_at_the_chemical_potential_per_eV_and_atom_of_the_conductor": 0.518, "the_bulk's_density_of_states": 0.08}}, "agreement_on_the_conductance_per_area": {"[001]": {"range_across_methods_as_percent_of_their_mean": 5, "it_is": "above the bulk's in every method"}}, "inside_the_wire": {"about": "In r²SCAN. The shares of the conductance along [001] weigh each state by its projections on the atoms' spheres, which favour d orbitals.", "a_bond_joins_atoms_of_the_ideal_cut_within_A": 3.13, "percent_of_the_bulk's_bonds_lost": 27, "mean_change_in_a_bond's_length_percent": -1.7, "widest_distance_across_between_nuclei_A": 6.2, "percent_of_atoms_that_lost_a_bond": 89, "percent_of_the_conductance_on_those": 95}, "structure_in_r²SCAN": {"repeat_A": [[7.8199, 0.0, 0.0]], "currents'_directions": {"[001]": [1.0, 0.0, 0.0]}, "atoms_A": [["Mo", 0.0, 4.35, 7.534], ["Si", 2.617, 4.35, 7.534], ["Si", 5.203, 4.35, 7.534], ["Mo", 3.91, 5.902, 9.087], ["Mo", 3.91, 2.798, 9.086], ["Mo", 3.91, 5.902, 5.982], ["Mo", 3.91, 2.798, 5.982], ["Si", 6.56, 5.922, 9.107], ["Si", 6.56, 2.778, 9.107], ["Si", 6.56, 5.922, 5.962], ["Si", 6.56, 2.778, 5.962], ["Si", 1.26, 5.922, 9.107], ["Si", 1.26, 2.778, 9.107], ["Si", 1.26, 5.922, 5.962], ["Si", 1.26, 2.778, 5.962], ["Mo", 0.0, 4.35, 10.57], ["Mo", 0.0, 7.385, 7.534], ["Mo", 0.0, 1.315, 7.534], ["Mo", 0.0, 4.35, 4.499], ["Si", 2.606, 4.35, 10.655], ["Si", 2.606, 7.471, 7.534], ["Si", 2.606, 1.229, 7.534], ["Si", 2.606, 4.35, 4.414], ["Si", 5.214, 4.35, 10.655], ["Si", 5.214, 7.471, 7.534], ["Si", 5.214, 1.229, 7.534], ["Si", 5.214, 4.35, 4.414]]}, "run_times": ["r²SCAN relaxation of a bulk crystal, in VASP, 2 runs (3 atoms): 66 to 120 s each on 16 vCPUs (AMD EPYC).", "r²SCAN bands of a bulk crystal, in VASP (3 atoms): 1,870 s on 32 vCPUs (AMD EPYC).", "PBEsol relaxation of a bulk crystal, in VASP, 2 runs (3 atoms): 22 to 82 s each on 16 vCPUs (AMD EPYC).", "PBEsol bands of a bulk crystal, in VASP (3 atoms): 636 s on 32 vCPUs (AMD EPYC).", "RPBE relaxation of a bulk crystal, in VASP, 2 runs (3 atoms): 21 to 88 s each on 16 vCPUs (AMD EPYC).", "RPBE bands of a bulk crystal, in VASP (3 atoms): 575 s on 32 vCPUs (AMD EPYC).", "PBEsol bands with spin–orbit coupling of a bulk crystal, in VASP (3 atoms): 6,465 s on 32 vCPUs (AMD EPYC).", "PBEsol relaxation of a wire, in VASP, 2 runs (27 atoms): 209 to 257 s each on 32 vCPUs (AMD EPYC).", "r²SCAN relaxation of a wire, in VASP (27 atoms): 234 s on 32 vCPUs (AMD EPYC).", "r²SCAN single point of a wire, in VASP, 4 runs (27 atoms): 205 to 583 s each on 32 vCPUs (AMD EPYC).", "r²SCAN bands of a wire, in VASP (27 atoms): 962 s on 32 vCPUs (AMD EPYC).", "r²SCAN single point of a bulk crystal, in VASP (3 atoms): 113 s on 16 vCPUs (AMD EPYC).", "PBEsol bands of a wire, in VASP (27 atoms): 892 s on 32 vCPUs (AMD EPYC).", "PBEsol single point of a bulk crystal, in VASP (3 atoms): 66 s on 16 vCPUs (AMD EPYC).", "RPBE bands of a wire, in VASP (27 atoms): 561 s on 32 vCPUs (AMD EPYC).", "RPBE single point of a bulk crystal, in VASP (3 atoms): 81 s on 16 vCPUs (AMD EPYC).", "PBEsol bands with spin–orbit coupling of a wire, in VASP (27 atoms): 2,093 s on 32 vCPUs (AMD EPYC)."]}